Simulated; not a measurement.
{"formula": "Sr3In2Bi3", "space_group": "Cmcm", "property": "relaxed structure and formation energy", "method": {"name": "r²SCAN+rVV10", "program": "dft"}, "notes": ["The values with spin–orbit coupling rest on a further run, with no atom moved. All the others leave it out.", "The hull is built from a list of measured and predicted phases of these elements, in the same method. Most of those were relaxed by a learned potential and then loosely by DFT, which in a few left the potential's cell as it was.", "Without spin–orbit coupling, which lowers free atoms of Tl, Pb, Bi and Po, the cohesive energy is too high.", "The states at the Fermi level are averaged over about 0.1 eV.", "A label such as Sr1 counts that element's sites, in the structure's order.", "The formation energy is relative to fcc Sr (ferromagnetic in r²SCAN+rVV10, unlike the real metal; the moments lower that metal by about 8 meV per Sr atom), fcc In and rhombohedral Bi.", "Our list of phases has no other structure of this formula, so none was compared."], "structure": {"cell": {"a": 4.829, "b": 12.981, "c": 17.204}, "sites": [["Sr", "4c", 0, 0.1827, 0.25], ["Sr", "8f", 0, 0.4577, 0.1146], ["In", "8f", 0, 0.2673, 0.6131], ["Bi", "4c", 0, 0.915, 0.25], ["Bi", "8f", 0, 0.1209, 0.0288]], "relaxed_in": "r²SCAN+rVV10", "before_relaxation": {"source": "a calculated one from the Alexandria database", "space_group": "Cmcm", "cell": {"a": 4.917, "b": 13.099, "c": 17.378}, "sites": [["Sr", "4c", 0, 0.1793, 0.25], ["Sr", "8f", 0, 0.4545, 0.1142], ["In", "8f", 0, 0.2685, 0.6136], ["Bi", "4c", 0, 0.9123, 0.25], ["Bi", "8f", 0, 0.1199, 0.0299]]}}, "values": {"formation_energy_eV_per_atom": -0.695, "energy_above_hull_meV_per_atom": 123, "cohesive_energy_eV_per_atom": 3.04, "band_gap_eV": 0.0, "states_at_fermi_level_per_eV_per_atom": 0.21, "unenhanced_sommerfeld_coefficient_mJ_per_K2_per_mol_of_atoms": 0.51, "density_g_per_cm3": 6.89, "volume_Å3_per_atom": 33.7, "magnetic_order": "none", "formation_energy_with_spin_orbit_eV_per_atom": -0.688, "band_gap_with_spin_orbit_eV": 0.0, "states_at_fermi_level_with_spin_orbit_per_eV_per_atom": 0.22, "dimensions_of_bonding": 3, "is_polar": false, "nearest_neighbours_Å": {"In–Bi": 3.09, "Sr–Bi": 3.4, "Sr–In": 3.43}, "neighbours": {"Sr1": "4 In at 3.43 Å and 5 Bi (1 at 3.47, 2 at 3.86 and 2 at 3.89 Å)", "Sr2": "6 Bi (2 at 3.40, 2 at 3.53 and 2 at 3.60 Å), 3 In (1 at 3.57 and 2 at 3.79 Å) and 1 Sr at 4.09 Å", "In": "4 Bi (1 at 3.09, 2 at 3.17 and 1 at 3.34 Å) and 5 Sr (2 at 3.43, 1 at 3.57 and 2 at 3.79 Å)", "Bi1": "2 In at 3.34 Å and 7 Sr (4 at 3.40, 1 at 3.47 and 2 at 3.86 Å)", "Bi2": "3 In (1 at 3.09 and 2 at 3.17 Å), 1 Bi at 3.29 Å and 5 Sr (2 at 3.53, 2 at 3.60 and 1 at 3.89 Å) [1 more Sr at 4.61 Å]"}, "lowest_mixture_of_other_formulas": [{"formula": "Sr3InBi3", "space_group": "Pnma", "share_of_atoms": 0.438, "formation_energy_eV_per_atom": -0.929, "structure_is_by_analogy": true}, {"formula": "Sr5In2Bi6", "space_group": "Pbam", "share_of_atoms": 0.406, "formation_energy_eV_per_atom": -0.859, "structure_is_from": "the Materials Project"}, {"formula": "SrIn4", "space_group": "I4/mmm", "share_of_atoms": 0.156, "formation_energy_eV_per_atom": -0.404, "structure_is_from": "the Materials Project"}], "energy_above_that_mixture_meV_per_atom": 123}, "notes_on_the_results": {"notes": ["DFT reaches this structure both by itself and after a learned potential has taken the relaxation's first steps. No distortion of lower symmetry was looked for, except any that an order of spins or orbitals brings, so the crystal may be unstable against one.", "No moments survive from a start with parallel spins.", "Its electrons could fill whole bands, but these overlap the next by at least 1.14 eV."], "on_the_method": {"known_error": "On compounds with a large volume per atom in our tests, it missed measured formation enthalpies by 0.06 eV per atom and volumes by 1.7% on average. Its competing phases and elements may have used any of our builds. Put on one zero, their energies agreed within 0.13 meV per atom in nine of ten, but about one magnetic run in fifty ended in another state."}}, "run_times": {"relaxation_and_ground_state": ["The learned potential PET-MAD, first guess at the structure, which DFT may not use (16 atoms): 10 s on 4 vCPUs (AMD EPYC).", "r²SCAN+rVV10 single point, 2 runs (16 atoms, 24 k-points, spin-polarised): 35 to 36 s each on 4 vCPUs (Intel Xeon).", "r²SCAN+rVV10 single point, 3 runs (16 atoms): from 10 s (80 k-points, light settings) to 19 s (160 k-points) on 16 vCPUs (Intel Xeon), summing to 43 s.", "r²SCAN+rVV10 relaxation, 2 runs (16 atoms): 15 s (24 k-points, 5 steps) and 23 s (96 k-points, 7 steps) on 16 vCPUs.", "r²SCAN+rVV10 single point with band energies (16 atoms, 96 k-points, bands at 118 k-points): 37 s on 16 vCPUs (Intel Xeon).", "r²SCAN+rVV10 single point with density of states (16 atoms, 54 k-points, 432-point k-mesh for the density of states): 34 s on 16 vCPUs (Intel Xeon).", "r²SCAN+rVV10+SOC single point with density of states (16 atoms, 54 k-points, 432-point k-mesh for the density of states): 2.1 min on 16 vCPUs (Intel Xeon).", "Together these used 79 vCPU-minutes."]}}